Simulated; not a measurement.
{"formula": "Ag2S3", "space_group": "Fdd2", "property": "electric field gradients and quadrupole couplings", "method": {"name": "r²SCAN+rVV10", "program": "dft", "known_error": "In our tests on 74 crystals, 83 quadrupole couplings of various elements lay typically 10% from the measured ones, and within 25% four times in five, though small ones can be far off."}, "notes": ["The gradients are for atoms at rest. Vzz is the tensor's principal value of largest size. A coupling is the size of eQVzz/h, for the isotope's tabulated quadrupole moment Q (Stone, IAEA, INDC(NDS)-0833, 2021). A site's number counts its element's sites in the structure's order.", "The remaining notes are on the crystal's structure and ground state.", "r²SCAN+rVV10 puts Cu's and Ag's filled d levels too high, so such a compound's gap is typically 0.6 to 1.1 eV too narrow, and can close."], "structure": {"cell": {"a": 12.162, "b": 16.744, "c": 4.385}, "sites": [["Ag", "16b", 0.049, 0.2071, 0], ["S", "8a", 0, 0, 0.3305], ["S", "16b", 0.1077, 0.0624, 0.0461]], "relaxed_in": "r²SCAN+rVV10", "starting_structure": "a calculated one from the Alexandria database"}, "values": {"sites": {"Ag": {"Vzz_1e21_V_per_m2": 12.2, "asymmetry": 0.4}, "S1": {"Vzz_1e21_V_per_m2": -29.9, "asymmetry": 0.46, "Vzz_axis": "at 89° to its shortest bond (to S)", "isotope": "33S", "quadrupole_coupling_size_MHz": 50.1, "highest_NQR_line_MHz": 26.0}, "S2": {"Vzz_1e21_V_per_m2": 20.4, "asymmetry": 0.4, "Vzz_axis": "towards a neighbouring S", "isotope": "33S", "quadrupole_coupling_size_MHz": 34.3, "highest_NQR_line_MHz": 17.6}}}, "ground_state": {"method": "r²SCAN+rVV10", "program": "dft", "energy_above_hull_meV_per_atom": 113, "magnetic_order": "none"}, "notes_on_the_results": {"notes": ["By Löwdin's projections, S1's p orbital along the axis of Vzz holds 1.90 electrons, and the two across it 1.12 each on average; S2's p orbital along the axis of Vzz holds 1.11 electrons, and the two across it 1.73 each on average. These counts move charge from anions to cations, so they compare only between sites with like neighbours, and to about 0.03 electron. In our tests such counts followed large changes of a gradient, but not always those of about 10%."]}, "run_times": {"this_property": ["r²SCAN+rVV10 single point with electric field gradients (10 atoms, 180 k-points): 48 s on 4 vCPUs (Intel Xeon).", "r²SCAN+rVV10 single point (10 atoms, 180 k-points): 66 s on 4 vCPUs (Intel Xeon).", "Together these used 7.6 vCPU-minutes."]}}